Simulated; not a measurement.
{"formula": "LiPt2CdGa2", "space_group": "P-3m1", "property": "electric field gradients and quadrupole couplings", "method": {"name": "r²SCAN", "program": "dft", "known_error": "These runs use's own PAW data, which differ from the ground state's."}, "notes": ["The gradients are for atoms at rest. Vzz is the tensor's principal value of largest size. A coupling is the size of eQVzz/h, for the isotope's tabulated quadrupole moment Q (Stone, IAEA, INDC(NDS)-0833, 2021).", "Spin–orbit coupling is left out, which can move the gradients at and beside Pt. In our tests it moved some heavy elements' by next to nothing, and Bi's in Bi₂Se₃ by over half.", "We haven't compared a gradient at Pt with measurement, so the known error doesn't cover it."], "caution": "Some of these results are doubtful; see the notes after them.", "values": {"sites": {"Li": {"Vzz_1e21_V_per_m2": 0.01}, "Pt": {"Vzz_1e21_V_per_m2": 12.3, "asymmetry": 0.0, "Vzz_axis": "along c (towards a neighbouring Ga)"}, "Cd": {"Vzz_1e21_V_per_m2": 1.96, "asymmetry": 0.0}, "Ga": {"Vzz_1e21_V_per_m2": 4.9, "asymmetry": 0.0, "isotope": "69Ga", "quadrupole_coupling_size_MHz": 20.3, "highest_NQR_line_MHz": 10.1}}}, "structure": {"cell": {"a": 4.352, "c": 5.745}, "sites": [["Li", "1a", 0, 0, 0], ["Pt", "2d", "1/3", "2/3", 0.2587], ["Cd", "1b", 0, 0, 0.5], ["Ga", "2d", "1/3", "2/3", 0.8084]], "relaxed_in": "r²SCAN", "starting_structure": "a calculated one from the Alexandria database"}, "ground_state": {"method": "r²SCAN", "program": "dft", "energy_above_hull_meV_per_atom": 10, "magnetic_order": "none"}, "notes_on_the_results": {"notes": ["By Löwdin's projections in the DFT code, Pt's d orbitals hold 9.16 electrons, and dxy + dx²−y² − (dxz + dyz)/2 − dz² is −0.03, with z along the axis of Vzz. These counts move charge from anions to cations, so they compare only between sites with like neighbours, and to about 0.03 electron. A positive imbalance makes Vzz more positive, but uneven p orbitals, which aren't counted, often outweigh it.", "The gradient at Pt is what is left of large parts that cancel.", "At Li, Cd and Ga, a coarser mesh of k-points may change the gradient by up to a quarter, or by 0.04 × 10²¹ V/m² where it is small.", "At Li the asymmetry comes out as 0.00, and 7Li's coupling and highest NQR line as 0.0072 and 0.0036 MHz. Only Vzz is given as a value, and it shows only that the gradient is near zero, since in a metal so small a one may be mostly the k-mesh's noise."]}, "run_times": {"this_property": ["r²SCAN single point with electric field gradients (6 atoms, 4,500 k-points): 52 s on 4 vCPUs (Intel Xeon).", "r²SCAN single point with electric field gradients on a coarser k-mesh as a check (6 atoms, 2,304 k-points): 44 s on 4 vCPUs (Intel Xeon).", "r²SCAN single point (6 atoms, 972 k-points): 7 s on 4 vCPUs (AMD EPYC).", "Together these used 6.9 vCPU-minutes."]}}